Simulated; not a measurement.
{"formula": "CaIrGa", "space_group": "Imma", "property": "relaxed structure and formation energy", "method": {"name": "r²SCAN", "program": "our DFT code", "known_error": "On alloys and other crystals with few anions or none in our tests, it missed measured formation enthalpies by 0.05 eV per atom and volumes by 1.5% on average. Its competing phases and elements may have used any of our builds. Put on one zero, their energies agreed within 0.13 meV per atom in nine of ten, but about one magnetic run in fifty ended in another state."}, "notes": ["A learned potential took the relaxation's first steps, and DFT finished it. No distortion of lower symmetry was looked for, except any that an order of spins or orbitals brings, so the crystal may be unstable against one.", "The values with spin–orbit coupling rest on a further run, with no atom moved. All the others leave it out. In our tests on six compounds, our DFT code and VASP differed by 0.01 eV per atom on average in the coupling's effect on the formation energy.", "The hull is built from a list of measured and predicted phases of these elements, in the same method. Most of those were relaxed by a learned potential and then loosely by DFT, which in a few left the potential's cell as it was.", "In our tests the cohesive energies of 22 transition metals missed by 0.4 eV per atom on average, and a compound carries its elements' errors in proportion.", "The states at the Fermi level are averaged over about 0.1 eV.", "The formation energy is relative to fcc Ca, fcc Ir and α-Ga."], "values": {"formation_energy_eV_per_atom": -0.632, "energy_above_hull_meV_per_atom": 41, "cohesive_energy_eV_per_atom": 4.65, "band_gap_eV": 0.0, "states_at_fermi_level_per_eV_per_atom": 0.43, "unenhanced_sommerfeld_coefficient_mJ_per_K2_per_mol_of_atoms": 1.02, "density_g_per_cm3": 9.24, "volume_Å3_per_atom": 18.1, "magnetic_order": "none", "formation_energy_with_spin_orbit_eV_per_atom": -0.62, "band_gap_with_spin_orbit_eV": 0.0, "states_at_fermi_level_with_spin_orbit_per_eV_per_atom": 0.5, "dimensions_of_bonding": 3, "is_polar": false, "nearest_neighbours_Å": {"Ir–Ga": 2.64, "Ca–Ir": 2.96}, "neighbours": {"Ca": "6 Ir (2 at 2.96 and 4 at 3.18 Å), 6 Ga (2 at 3.06 and 4 at 3.25 Å) and 4 Ca (2 at 3.13 and 2 at 3.44 Å)", "Ir": "4 Ga at 2.64 Å, 2 Ir at 2.84 Å and 6 Ca (2 at 2.96 and 4 at 3.18 Å) [icosahedron]", "Ga": "4 Ir at 2.64 Å, 2 Ga at 2.68 Å and 6 Ca (2 at 3.06 and 4 at 3.25 Å) [icosahedron]"}, "lowest_mixture_of_other_formulas": [{"formula": "Ca3Ir2Ga3", "space_group": "Pnma", "share_of_atoms": 0.444, "formation_energy_eV_per_atom": -0.697, "structure_is_from": "the Materials Project"}, {"formula": "Ca2Ir2Ga", "space_group": "Immm", "share_of_atoms": 0.278, "formation_energy_eV_per_atom": -0.639, "structure_is_from": "OQMD"}, {"formula": "CaIr2Ga2", "space_group": "P4/nmm", "share_of_atoms": 0.278, "formation_energy_eV_per_atom": -0.661, "structure_is_from": "OQMD"}], "energy_above_that_mixture_meV_per_atom": 39}, "structure": {"cell": {"a": 5.357, "b": 5.689, "c": 7.127}, "sites": [["Ca", "4e", 0, 0.25, 0.6362], ["Ir", "4a", 0, 0, 0], ["Ga", "4c", 0.25, 0.25, 0.25]], "relaxed_in": "r²SCAN", "before_relaxation": {"source": "a calculated one from the Alexandria database", "space_group": "Imma", "cell": {"a": 5.417, "b": 5.735, "c": 7.186}, "sites": [["Ca", "4e", 0, 0.25, 0.6362], ["Ir", "4a", 0, 0, 0], ["Ga", "4c", 0.25, 0.25, 0.25]]}}, "notes_on_the_results": {"notes": ["The crystal lies 41 meV per atom above another structure of this formula, one from OQMD in space group Pnma. That structure has a formation energy of −0.673 eV per atom and 19.2 Å³ per atom, and is listed with 12 atoms in its primitive cell. On its own mesh of k-points, that structure's gap is zero in r²SCAN.", "No lower state came from starting with parallel or opposed spins."]}, "run_times": {"relaxation_and_ground_state": ["The learned potential PET-MAD, first guess at the structure, which DFT may not use (6 atoms): 10 s on 4 vCPUs (Intel Xeon).", "Our DFT code, r²SCAN single point, 11 runs: from 5 s (6 atoms, 288 k-points, light settings) to 18 s (12 atoms, 144 k-points, spin-polarised, light settings) on 4 vCPUs (AMD EPYC), summing to 2.1 min.", "Our DFT code, r²SCAN single point, 2 runs (12 atoms, spin-polarised, light settings): 9 s (192 k-points) and 13 s (180 k-points) on 16 vCPUs (AMD EPYC).", "Our DFT code, r²SCAN relaxation (6 atoms, 7×7×7 k-mesh, 5 steps): 18 s on 4 vCPUs (AMD EPYC).", "Our DFT code, r²SCAN single point with band energies (6 atoms, 432 k-points, bands at 326 k-points): 14 s on 16 vCPUs (AMD EPYC).", "Our DFT code, r²SCAN single point with density of states (6 atoms, 6×6×6 k-mesh, 12×12×12 k-mesh for the density of states): 15 s on 4 vCPUs (AMD EPYC).", "Our DFT code, r²SCAN+SOC single point with density of states (6 atoms, 6×6×6 k-mesh, 12×12×12 k-mesh for the density of states): 18 s on 16 vCPUs (AMD EPYC).", "Together these used 26 vCPU-minutes."]}}